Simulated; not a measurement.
{"formula": "Ag2TiI6O18", "space_group": "R-3", "property": "band gap", "method": {"name": "HSE06, without phonons or spin–orbit coupling, but for the values that name the coupling", "program": "dft", "known_error": "In our tests on 25 oxides of early transition metals to which it gave 2 to 4 eV, HSE06 missed the measured gap, mostly an edge of absorption, by 0.4 eV on average, and was usually too wide."}, "notes": ["HSE06's band edges were sought on its k-mesh, at points where the ground state's bands lie at or near their edges, and where its own levels pointed to a narrower gap. So a place that symmetry doesn't fix is usually taken from those bands, and is only rough.", "The change that spin–orbit coupling makes to the gap is from HSE06 made self-consistent with it.", "Coordinates of k are in the reciprocal axes of the conventional cell."], "values": {"band_gap_eV": 3.88, "gap_type": "indirect", "valence_top_at": "near k = (0, 0.08, 1.17)", "conduction_bottom_at": "zone-boundary point k = (0.5, 0.5, 0)", "least_direct_gap_eV": 3.93, "least_direct_gap_at": "zone-boundary point k = (0.5, 0.5, 0)", "band_gap_with_spin_orbit_eV": 3.73, "least_direct_gap_with_spin_orbit_eV": 3.8}, "structure": {"cell": {"a": 10.895, "c": 11.394}, "sites": [["Ag", "6c", 0, 0, 0.3159], ["Ti", "3a", 0, 0, 0], ["I", "18f", 0.005, 0.397, 0.7735], ["O", "18f", 0.0721, 0.5767, 0.3585], ["O", "18f", 0.0773, 0.5518, 0.112], ["O", "18f", 0.0818, 0.1675, 0.101]], "relaxed_in": "r²SCAN", "starting_structure": "a measured one from the Crystallography Open Database"}, "ground_state": {"method": "r²SCAN", "program": "dft", "energy_above_hull_meV_per_atom": 1, "band_gap_eV": 2.64, "band_gap_with_spin_orbit_eV": 2.47, "magnetic_order": "none"}, "notes_on_the_results": {"notes": ["At their nearest, the two edges' k-points lie 0.29 Å⁻¹ apart."]}, "run_times": {"this_property": ["HSE06 single point with band energies, 2 runs (27 atoms, 3×3×3 k-mesh): 40 s (bands at 3 k-points) and 44 s (bands at 4 k-points) on 16 vCPUs (AMD EPYC).", "HSE06+SOC single point with band energies (27 atoms, 3×3×3 k-mesh, bands at 3 k-points): 3.9 min on 32 vCPUs (AMD EPYC).", "Together these used 2.5 vCPU-hours."]}}